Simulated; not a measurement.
{"material": "amorphous SiO₂/largely crystalline HfO₂ with an oxide layer of 75% Ra and 25% Dy", "family": "dipole layers between amorphous silica and largely crystalline hafnia", "design": {"dopant": "Ra", "codopant": "Dy", "share": 25}, "added_cations_1e14_per_cm2": {"Dy": 1.81, "Ra": 5.44}, "method": "Learned potentials made this structure. NEP89 quenched the two films, and PET-MAD relaxed them, and then, with every mass set to 25 u, melted the middle of the stack at 5000 K, held it at 3200 K for 4.5 ps, cooled it to 1400 K in 9 ps and then to 100 K, and relaxed it. r²SCAN in our DFT code at 500 eV (PAW, Γ point, dipole correction) then relaxed it for up to 12 steps, towards 0.12 eV/Å. Atoms tagged 0 stayed where the potentials put them, and those tagged 2 moved as one body. The undoped stacks' and crystalline oxides' values were calculated beforehand in our DFT code, with the same PAW files. A threshold shift is the vacuum step of a blank, which is the same stack with a layer of HfO₂, less this stack's. The learned potential is poor for open 4f shells, so it melted Y in place of Dy, and only the DFT relaxation tells the two apart. There Dy is trivalent, with its 4f electrons held in the core, so their levels are left out of the gap.", "check_against_measurements": "This method missed its check: for six elements, differences between mean shifts were 0.32 V off, where 0.25 was allowed and predicting no change gives 0.44. That supports a large change's direction, and not its size. The other quantities are unchecked. Measured with Dy alone, in other stacks: about −0.25 V from a 1 nm cap, of which an unknown share reached the interface (Van Elshocht et al., Journal of Vacuum Science and Technology B 27, 209, 2009). No measured shift was compared for Ra.", "limits": "There is no silicon channel, gate metal or fixed charge, and the layer was put at the interface by hand. The potentials have no explicit long-range electrostatics. PET-MAD's energies favour large dipoles more than r²SCAN's do, so it probably exaggerates differences between layers. The slab's free faces can set its gap. The melt's height is fixed by an assumed volume for each oxide, which the added thickness mostly repeats.", "note": "This is one small glass. Its step scatters from glass to glass by 0.6 to 1.2 V, depending on the layer, so only the mean of many is a prediction. A state's shares are as our DFT code divides it among the atoms, and another division would give other shares.", "caution": "Some of these results are doubtful; see the notes after them.", "zero_of_the_shifts": "The blank only adds HfO₂ to HfO₂, which should shift nothing, yet its vacuum step lies 0.26 ± 0.05 V from that of the stack with no layer, for an unknown cause. So the zero of these shifts is unsure by about that much, and those from the blank were mostly more negative than the measured ones.", "threshold_shift_of_all_cells_V": {"mean": -1.025, "standard_error": 0.08, "cells": 124, "mean_from_the_stack_with_no_layer": -0.768}, "r2SCAN": {"vacuum_step_hafnia_less_silica_eV": 0.362, "slab_gap_eV": 3.687, "highest_filled_state_shares": {"Si": 0.0, "O": 0.95, "Hf": 0.05, "Ra": 0.0, "Dy": 0.0}, "lowest_empty_state_shares": {"Si": 0.15, "O": 0.69, "Hf": 0.04, "Ra": 0.1, "Dy": 0.03}, "threshold_shift_V": -1.888, "largest_force_left_eV_per_angstrom": 0.095, "dopants": {"Dy": {"effective_coordination_number": 5.14, "oxygen_bond_angstrom": 2.253, "share_of_its_oxygens_on_Si": 0.73, "share_of_its_oxygens_on_Hf": 0.45}, "Ra": {"effective_coordination_number": 5.92, "oxygen_bond_angstrom": 2.778, "share_of_its_oxygens_on_Si": 0.31, "share_of_its_oxygens_on_Hf": 0.84}}, "Si_O_Si_bridges": 42, "oxygens_on_one_Si": 12, "O_O_bonds": 0}, "structure_from_the_learned_potentials": {"cell_angstrom": [10.5, 10.5, 30.0], "elements": "Si Si O O Si O Si O Si Si O O O O O O Si O O Si O O Si O O O O O Si O O O O Si O O Si Si O O Si O Si Si O O Si Si O O O O O O Si O O O O O O O Si O O Si O Si Si O O Si O O O Hf Hf O Hf Hf O Hf Hf O O O O O O Hf O O O O O O O O O Hf Hf O O O Hf Hf O O O Hf O O O O Hf O Hf O O Hf Hf O Hf Hf Hf Hf O O O O O Hf O Hf O O O O O Hf O O O Hf O Ra O O Ra Ra O Ra O O O Dy Ra O O Ra Dy", "tags": "10101111000111100010000110110000000110011110001110101001110001100001000111221222111212212211122122212112111212222121112212112121112222112121112211111111111111111", "positions_angstrom": [[10.315, 5.285, 10.941], [3.743, 7.962, 6.357], [4.018, 5.2, 16.239], [6.683, 7.696, 8.252], [1.562, 5.146, 13.398], [1.427, 8.059, 9.583], [7.264, 7.821, 14.247], [2.694, 5.628, 9.404], [7.82, 4.75, 7.41], [2.595, 2.684, 7.686], [5.491, 1.182, 6.523], [0.167, 1.575, 10.991], [5.469, 3.49, 14.454], [1.805, 10.224, 11.648], [6.447, 8.901, 13.32], [7.615, 5.301, 8.928], [2.109, 6.927, 8.666], [10.08, 1.79, 8.522], [6.585, 6.58, 10.765], [6.416, 6.373, 9.136], [4.412, 10.348, 8.485], [3.906, 3.559, 8.005], [4.159, 0.345, 6.949], [4.126, 9.775, 12.699], [6.62, 4.244, 12.141], [9.396, 4.462, 7.246], [8.864, 2.741, 18.049], [4.086, 1.147, 10.849], [6.806, 7.455, 6.64], [1.114, 6.364, 7.534], [6.284, 1.548, 9.019], [2.072, 2.208, 9.122], [2.573, 7.153, 5.504], [4.028, 4.717, 9.126], [5.128, 5.672, 8.473], [0.132, 3.976, 10.028], [10.315, 8.141, 9.678], [6.64, 1.864, 7.454], [7.368, 5.939, 6.384], [8.919, 5.107, 11.783], [5.754, 10.093, 12.482], [1.14, 5.53, 11.878], [0.206, 0.05, 11.569], [9.496, 8.738, 6.712], [3.752, 9.564, 6.056], [1.523, 3.654, 7.013], [3.154, 0.448, 12.086], [0.52, 2.432, 9.655], [4.369, 4.094, 10.539], [0.493, 5.216, 5.317], [0.604, 3.818, 13.64], [6.892, 3.44, 7.177], [5.949, 1.06, 13.15], [9.544, 8.254, 8.273], [1.056, 6.641, 5.942], [9.933, 6.668, 10.212], [9.998, 9.408, 10.65], [6.027, 10.077, 10.848], [3.296, 7.754, 7.921], [2.926, 1.389, 6.795], [8.011, 1.134, 7.056], [1.55, 6.371, 14.381], [4.154, 4.077, 15.112], [10.473, 7.84, 5.759], [5.292, 7.533, 6.024], [9.605, 1.288, 7.028], [10.063, 10.273, 6.647], [5.224, 0.506, 9.742], [0.107, 3.94, 6.309], [7.954, 8.522, 6.17], [10.096, 2.412, 5.92], [7.334, 5.646, 11.891], [1.302, 1.132, 18.383], [3.382, 6.032, 20.382], [1.881, 3.957, 22.866], [8.6, 0.456, 24.248], [7.903, 1.143, 17.235], [4.599, 7.462, 22.673], [3.354, 0.458, 24.258], [6.014, 2.208, 23.148], [0.912, 5.826, 20.985], [1.699, 2.563, 14.771], [9.729, 10.115, 14.93], [9.851, 3.96, 22.662], [0.697, 8.85, 20.716], [9.85, 0.459, 22.666], [4.65, 2.212, 24.624], [8.738, 7.914, 18.181], [4.599, 0.462, 22.67], [0.767, 5.708, 23.148], [2.035, 6.339, 17.93], [6.474, 10.058, 16.267], [1.157, 2.454, 20.952], [9.848, 7.46, 22.663], [1.88, 7.46, 22.868], [0.913, 4.149, 18.99], [9.898, 2.211, 24.622], [7.458, 9.209, 24.672], [7.457, 5.704, 24.677], [1.509, 10.222, 16.92], [6.014, 9.208, 23.15], [0.75, 1.055, 15.432], [6.241, 1.848, 20.882], [2.207, 2.209, 24.683], [6.936, 8.536, 17.506], [7.418, 0.155, 20.672], [6.216, 2.202, 17.011], [2.208, 9.209, 24.682], [0.847, 8.963, 15.466], [3.352, 7.459, 24.26], [7.129, 0.458, 22.856], [4.6, 3.966, 22.672], [1.879, 0.459, 22.87], [1.147, 3.871, 16.211], [0.767, 2.208, 23.152], [3.454, 2.757, 15.84], [4.961, 7.418, 20.501], [5.914, 9.247, 21.043], [9.899, 9.205, 24.622], [8.603, 7.455, 24.249], [2.448, 4.465, 17.573], [7.456, 2.206, 24.671], [10.499, 2.318, 19.195], [9.862, 9.452, 19.244], [0.766, 9.208, 23.151], [1.883, 7.438, 19.772], [7.13, 3.958, 22.858], [6.148, 5.856, 21.007], [1.103, 8.718, 18.23], [8.391, 1.108, 15.268], [7.126, 7.456, 22.864], [3.352, 3.958, 24.259], [9.898, 5.706, 24.619], [8.602, 3.956, 24.247], [3.403, 10.314, 16.384], [9.604, 10.278, 17.186], [4.649, 5.709, 24.634], [3.421, 3.56, 19.146], [2.206, 5.709, 24.679], [2.178, 4.278, 20.66], [7.097, 10.336, 18.684], [8.521, 8.955, 20.616], [4.651, 9.211, 24.628], [6.012, 5.706, 23.155], [3.408, 8.622, 19.942], [10.259, 6.594, 16.315], [9.293, 0.832, 19.908], [3.121, 4.377, 13.743], [3.527, 0.656, 20.249], [8.37, 3.192, 13.868], [7.375, 6.479, 13.313], [6.089, 3.784, 19.186], [5.709, 7.503, 18.6], [8.732, 8.389, 14.609], [6.581, 7.444, 15.673], [5.14, 1.084, 15.552], [8.709, 6.395, 20.594], [10.013, 0.131, 13.009], [2.956, 1.66, 13.162], [3.634, 7.808, 15.3], [4.817, 3.06, 12.255]]}, "structure_after_r2SCAN": {"cell_angstrom": [10.5, 10.5, 30.0], "elements": "Si Si O O Si O Si O Si Si O O O O O O Si O O Si O O Si O O O O O Si O O O O Si O O Si Si O O Si O Si Si O O Si Si O O O O O O Si O O O O O O O Si O O Si O Si Si O O Si O O O Hf Hf O Hf Hf O Hf Hf O O O O O O Hf O O O O O O O O O Hf Hf O O O Hf Hf O O O Hf O O O O Hf O Hf O O Hf Hf O Hf Hf Hf Hf O O O O O Hf O Hf O O O O O Hf O O O Hf O Ra O O Ra Ra O Ra O O O Dy Ra O O Ra Dy", "tags": "10101111000111100010000110110000000110011110001110101001110001100001000111221222111212212211122122212112111212222121112212112121112222112121112211111111111111111", "positions_angstrom": [[10.34, 5.26, 10.938], [3.743, 7.962, 6.357], [4.166, 5.001, 16.14], [6.683, 7.696, 8.252], [1.66, 4.994, 13.282], [1.434, 8.07, 9.562], [7.272, 7.722, 14.152], [2.687, 5.62, 9.366], [7.82, 4.75, 7.41], [2.595, 2.684, 7.686], [5.491, 1.182, 6.523], [0.196, 1.481, 10.96], [5.516, 3.27, 14.332], [1.847, 10.122, 11.596], [6.56, 8.797, 13.135], [7.615, 5.301, 8.928], [2.109, 6.927, 8.666], [10.08, 1.79, 8.522], [6.592, 6.544, 10.757], [6.416, 6.373, 9.136], [4.412, 10.348, 8.485], [3.906, 3.559, 8.005], [4.159, 0.345, 6.949], [4.203, 9.664, 12.594], [6.665, 4.109, 11.94], [9.396, 4.462, 7.246], [8.851, 2.702, 17.992], [4.111, 1.076, 10.802], [6.806, 7.455, 6.64], [1.114, 6.364, 7.534], [6.284, 1.548, 9.019], [2.072, 2.208, 9.122], [2.573, 7.153, 5.504], [4.028, 4.717, 9.126], [5.128, 5.672, 8.473], [0.085, 3.908, 10.042], [10.321, 8.101, 9.669], [6.64, 1.864, 7.454], [7.368, 5.939, 6.384], [8.955, 5.11, 11.778], [5.819, 9.973, 12.358], [1.208, 5.49, 11.788], [0.257, -0.05, 11.556], [9.496, 8.738, 6.712], [3.752, 9.564, 6.056], [1.523, 3.654, 7.013], [3.209, 0.336, 12.048], [0.532, 2.396, 9.665], [4.328, 4.088, 10.53], [0.493, 5.216, 5.317], [0.703, 3.656, 13.424], [6.892, 3.44, 7.177], [6.058, 0.96, 12.943], [9.544, 8.254, 8.273], [1.056, 6.641, 5.942], [9.978, 6.603, 10.13], [9.992, 9.354, 10.631], [6.071, 9.969, 10.713], [3.296, 7.754, 7.921], [2.926, 1.389, 6.795], [8.011, 1.134, 7.056], [1.648, 6.194, 14.286], [4.23, 3.892, 15.002], [10.473, 7.84, 5.759], [5.292, 7.533, 6.024], [9.605, 1.288, 7.028], [10.063, 10.273, 6.647], [5.247, 0.47, 9.725], [0.107, 3.94, 6.309], [7.954, 8.522, 6.17], [10.096, 2.412, 5.92], [7.335, 5.549, 11.869], [1.269, 0.968, 18.221], [3.399, 5.94, 20.153], [1.882, 3.869, 22.65], [8.601, 0.368, 24.031], [7.931, 1.162, 17.042], [4.6, 7.374, 22.456], [3.355, 0.37, 24.041], [6.016, 2.12, 22.931], [0.929, 5.725, 20.768], [1.701, 2.45, 14.694], [9.7, 10.005, 14.927], [9.852, 3.872, 22.445], [0.711, 8.746, 20.526], [9.851, 0.371, 22.449], [4.651, 2.124, 24.407], [8.756, 7.778, 18.011], [4.6, 0.374, 22.453], [0.768, 5.62, 22.931], [2.147, 6.231, 17.692], [6.679, 10.016, 15.988], [1.174, 2.357, 20.768], [9.849, 7.372, 22.446], [1.881, 7.372, 22.651], [0.975, 4.035, 18.794], [9.899, 2.123, 24.405], [7.459, 9.121, 24.455], [7.458, 5.616, 24.46], [1.591, 10.078, 16.773], [6.015, 9.12, 22.933], [0.818, 0.902, 15.329], [6.258, 1.78, 20.688], [2.208, 2.121, 24.466], [7.014, 8.5, 17.345], [7.412, 0.09, 20.467], [6.166, 2.055, 16.908], [2.209, 9.121, 24.466], [0.847, 8.874, 15.326], [3.353, 7.37, 24.043], [7.13, 0.37, 22.64], [4.601, 3.878, 22.456], [1.88, 0.37, 22.653], [1.172, 3.776, 16.067], [0.768, 2.12, 22.935], [3.464, 2.611, 15.721], [4.976, 7.358, 20.27], [5.9, 9.18, 20.824], [9.9, 9.117, 24.406], [8.604, 7.367, 24.032], [2.513, 4.332, 17.419], [7.457, 2.118, 24.454], [10.534, 2.213, 19.051], [9.862, 9.349, 19.086], [0.767, 9.12, 22.934], [1.896, 7.345, 19.564], [7.131, 3.87, 22.641], [6.133, 5.791, 20.804], [1.067, 8.552, 18.022], [8.566, 1.227, 15.128], [7.127, 7.368, 22.647], [3.353, 3.87, 24.042], [9.899, 5.618, 24.402], [8.604, 3.868, 24.03], [3.489, 10.194, 16.296], [9.543, 10.165, 17.02], [4.65, 5.621, 24.417], [3.46, 3.429, 18.987], [2.207, 5.621, 24.462], [2.22, 4.196, 20.475], [7.136, 10.264, 18.471], [8.51, 8.877, 20.437], [4.652, 9.123, 24.412], [6.013, 5.618, 22.938], [3.409, 8.53, 19.685], [10.307, 6.474, 16.154], [9.309, 0.73, 19.728], [3.224, 4.245, 13.612], [3.563, 0.597, 20.064], [8.568, 2.484, 12.933], [7.292, 6.341, 13.282], [6.108, 3.787, 19.01], [5.739, 7.47, 18.383], [8.755, 8.252, 14.495], [6.526, 7.398, 15.546], [5.183, 0.942, 15.412], [8.702, 6.272, 20.407], [10.004, 0.059, 12.949], [3.016, 1.531, 13.108], [3.682, 7.557, 15.457], [4.843, 2.973, 12.21]]}, "notes_on_the_results": {"known_limit": "Where our DFT code holds a lanthanide's 4f shell in the core, it uses pslibrary's PAW files with an added f projector. That projector was set by agreement with VASP, so a repeat in VASP isn't wholly independent. "}, "run_times": ["melt and quench of 2 cells with the learned potential PET-MAD, 64 runs (161 atoms): 2,037 to 5,938 s each on 4 vCPUs (AMD EPYC, Intel Xeon).", "r²SCAN relaxation in our DFT code, 127 runs (161 atoms): 320 to 2,757 s each on 16 vCPUs (AMD EPYC, Intel Xeon).", "HSE06 single point in our DFT code, 4 runs (161 atoms): 553 to 1,303 s each on 16 vCPUs (AMD EPYC, Intel Xeon)."]}